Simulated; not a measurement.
{"material": "amorphous Si₃N₄", "defect": "Ga in place of Si", "method": "These results are calculated by density functional theory, in the hybrid HSE06 unless a key names another functional. The film is modelled by 6 periodic cells, with no surface, which were chosen from 32 for a low energy, a wide gap and few dangling bonds. First learned NEP potentials quenched them from the melt at about 20 K/ps and a chosen density, with springs against gas molecules, and the learned PET-MAD-S 1.6 annealed those. r²SCAN then aged each by keeping whichever of over 100 local disturbances lowered it, and r²SCAN+rVV10 relaxed it to zero stress. Plain r²SCAN then relaxed its atoms once more. Each site is a random Si atom of a cell. The film only relaxes about the defect, and isn't melted or annealed with it, so an impurity that was there during growth may be bonded otherwise. Our plane-wave PAW DFT code relaxed each charge at fixed volume and spin, first in r²SCAN (500 eV) from distorted starts and from the neighbouring charges' structures, and then in HSE06 (450 eV) from the best of those, at Γ. Spin–orbit coupling and zero-point motion are left out. Charged cells have Kumagai and Oba's correction, and vertical levels that of Gake et al., both in our own code, with the film's dielectric constants from perturbation theory in r²SCAN, at Γ in one to three of its cells.", "known_error": "In our tests, mostly on vacancies, H and main-group guests in oxides and nitrides, a site's thermodynamic level in HSE06 moved by 0.05 eV in VASP at the same structures (root mean square), by 0.2 in a cell four times as large, and by 0.2 with 60% more starts, which moved a mean of six sites by 0.1. Most hardly moved, and a few by 1 eV or more. Those starts moved HSE06's vertical levels by 0.4 eV, and formation energies in both HSE06 and r²SCAN by 0.2, apart from two sites in Si₃N₄. Where we compared them, HSE06's gaps of such cells lay from about 1.5 eV under measured ones (SiO₂ and AlN) to about 1 over (Nb₂O₅), so whether a level near an edge is in a real film's gap isn't settled.", "check_against_measurements": "We found no measured level of an identified defect in an amorphous nitride. In HSE06, eleven vertical levels in amorphous oxides were 0.9 eV from measured absorption, photoemission and detrapping energies (root mean square), which misses our bar of 0.6, though an absorption also has the attraction that these leave out. The error in a change was 1.2 eV, against 2.1 for predicting none. HSE06's thermodynamic levels in two silicate glasses failed against redox potentials in melts: under 80% of pairs were in order, and changes were worse than predicting none. A melt compensates each charge and these cells don't, and the errors follow the defect's charge, by about 1 eV for each unit.", "definitions": "A level is the Fermi level at which two relaxed charges are equal in energy, whatever barrier lies between them. A vertical level keeps the atoms of its first charge, and has no attraction between electron and hole. Each method's edges are its own highest filled and lowest empty levels of the same cell with nothing added. They can be tail states, and they and the film's own traps can lie on the miscoordinated atoms that a fast quench leaves. U is the level at which a charge gains an electron less that at which it loses one. It is given only at sites where every carrier is on or beside the defect, and the spin on the Ga changes in both steps with no bond between anions made or broken, so its mean needn't be the difference of the mean levels. A carrier counts as spread if under about half of it lies in a sphere of 15 atoms' volume. So small a cell can't hold a shallow, hydrogen-like state. A state with no unpaired electron is spin-restricted. Each method has its own state of each charge, which is the lowest that it found, except that one with a spread carrier has to be 0.7 eV lower to count, and one with a carrier trapped elsewhere 0.5 eV. Charges that weren't tried can be lower, as the film itself can trap further carriers. A bond is any contact within 0.45 Å of the covalent radii's sum that no third atom bridges at over 80°. Formation energies have the Fermi level at the method's own valence edge, and exchange atoms with α-Ga and Si. They leave out what the glass itself gained, where undoing the defect shows a gain. If the Ga held all the change, its formal valence would be the charge plus 4. An atom's spin or share is that in its Voronoi cell.", "charges_tried": ["0", "−1", "−2", "−3"], "site": "2 of 6", "place_angstrom": [9.71, 1.98, 3.33], "bonds_of_the_Si_that_was_there_in_r2scan": "N at 1.65, N at 1.76, N at 1.79, N at 1.85 Å", "the_host_cells_atoms_by_number_of_bonds_in_r2scan": {"N": {"2": 1, "3": 60, "4": 3}, "Si": {"4": 46, "5": 2}}, "structure_before_relaxing_made_from_the_r2scan_host": {"lattice_angstrom": [[10.619, -0.158, -0.106], [-0.158, 10.69, -0.141], [-0.106, -0.141, 10.479]], "positions_angstrom": {"N1": [0.55, 4.46, 7.62], "N2": [4.6, 6.64, 1.6], "N3": [0.06, 0.04, 9.48], "N4": [8.17, 7.61, 5.54], "N5": [5.01, 1.41, 7.91], "N6": [9.99, 6.92, 7.73], "N7": [3.79, 0.19, 2.84], "N8": [1.54, 6.43, 2.78], "N9": [5.34, 2.45, 2.53], "N10": [9.63, 4.79, 9.61], "N11": [8.57, 9.39, 0.23], "N12": [2.85, 2.61, 3.83], "N13": [8.96, 4.4, 1.33], "N14": [6.06, 8.9, 1.23], "N15": [9.39, 5.34, 3.94], "N16": [0.97, 1.73, 7.36], "N17": [8.9, 1.53, 7.37], "N18": [7.3, 2.91, 9.3], "N19": [1.65, 4.62, 5.12], "N20": [2.07, 8.1, 8.61], "N21": [0.48, 9.07, 1.73], "N22": [0.34, 3.34, 2.8], "N23": [2.88, 5.61, 7.9], "N24": [4.03, 3.67, 6.18], "N25": [1.42, 6.94, 6.08], "N26": [4.28, 9.87, 5.14], "N27": [3.47, 9.45, 0.34], "N28": [5.15, 1.53, 4.97], "N29": [1.36, 10.52, 4.1], "N30": [-0.05, 8.21, 4.43], "N31": [8.09, 2.64, 3.16], "N32": [10.11, 2.69, 4.92], "N33": [9.4, 1.93, 0.3], "N34": [3.03, 3.09, 8.62], "N35": [6.72, 2.96, 6.47], "N36": [8.3, 8.12, 2.8], "N37": [1.63, 1.11, 1.49], "N38": [6.93, 7.29, 7.66], "N39": [3.98, 5.3, 3.74], "N40": [2.85, 8.22, 4.15], "N41": [4.43, 7.19, 9.51], "N42": [4.89, 9.41, 8.45], "N43": [5.58, 4.73, 8.1], "N44": [5.77, 7.71, 4.06], "N45": [2.2, 6.57, 0.4], "N46": [4.1, 1.62, 0.25], "N47": [9.72, 0.06, 5.54], "N48": [6.36, 5.55, 5.37], "N49": [7.35, 0.08, 9.34], "N50": [6.81, -0.2, 6.52], "N51": [6.74, 5.3, 2.7], "N52": [0.83, 9.57, 6.78], "N53": [9.88, 0.44, 2.74], "N54": [7.0, 0.95, 1.13], "N55": [2.98, 3.95, 1.55], "N56": [4.83, 7.48, 6.45], "N57": [7.17, 5.92, -0.07], "N58": [9.87, 6.99, 0.83], "N59": [8.34, 4.55, 7.32], "N60": [5.41, 4.22, 0.36], "N61": [8.78, 9.35, 7.65], "N62": [2.68, 0.18, 8.81], "N63": [6.59, 10.54, 3.47], "N64": [0.72, 2.88, 10.04], "Si65": [0.19, 9.79, 5.16], "Si66": [4.62, 8.1, 0.63], "Si67": [0.58, 10.62, 2.52], "Si68": [3.36, 0.32, 1.18], "Si69": [1.91, 2.86, 2.38], "Si70": [5.16, 2.37, 6.41], "Si71": [6.01, 0.01, 8.06], "Si72": [3.22, 4.07, 4.69], "Si73": [8.54, 7.73, 7.23], "Si74": [5.89, 0.03, 5.09], "Si75": [6.84, 1.52, 2.72], "Si76": [4.31, 8.19, 5.04], "Si77": [7.69, 1.59, 10.31], "Si78": [8.51, -0.06, 6.72], "Si79": [5.98, 5.63, 1.19], "Si80": [5.6, 5.83, 3.87], "Si81": [3.21, 9.35, 9.07], "Si82": [0.13, 4.29, 4.31], "Si83": [1.45, 7.29, 4.33], "Si84": [6.7, 8.83, 2.92], "Si85": [3.69, 1.57, 9.02], "Si86": [8.93, 9.93, 9.21], "Si87": [9.95, 3.58, 0.15], "Si88": [8.23, 4.39, 2.87], "Si89": [1.65, 5.39, 6.66], "Si90": [4.47, 3.08, 1.15], "Si91": [3.94, 4.32, 7.79], "Si92": [1.3, 3.11, 8.44], "Si93": [10.22, 1.64, 6.21], "Si94": [6.99, 10.07, 0.37], "Si95": [4.25, 1.71, 3.57], "Si96": [9.39, 8.5, 1.46], "Si97": [3.05, 5.73, 2.02], "Si98": [9.09, 7.19, 4.14], "Si99": [6.51, 7.19, 5.89], "Si100": [0.37, 1.46, 0.15], "Si101": [1.14, 0.17, 8.07], "Si102": [8.85, 5.76, 0.32], "Si103": [7.93, 2.86, 7.65], "Si104": [2.77, 6.66, 9.3], "Si105": [0.94, 7.31, 1.36], "Si106": [5.31, 7.75, 8.09], "Si107": [6.71, 4.64, 6.7], "Si108": [2.96, 9.94, 4.0], "Si109": [6.38, 4.36, 9.57], "Si110": [0.9, 7.96, 7.35], "Si111": [9.78, 5.19, 8.0], "Ga112": [9.71, 1.98, 3.33]}}, "gap_in_hse06_ev": 4.48, "gap_in_r2scan_ev": 3.59, "levels": [{"charges": "0/−1", "above_valence_edge_in_hse06_ev": 1.01, "below_conduction_edge_in_hse06_ev": 3.47, "above_valence_edge_in_r2scan_ev": 0.46, "notes_on_hse06": ["Here the spin changes on the atoms beside the Ga, and hardly on the Ga itself."]}, {"charges": "−1/−2", "above_valence_edge_in_hse06_ev": 3.66, "below_conduction_edge_in_hse06_ev": 0.81, "above_valence_edge_in_r2scan_ev": 2.97, "notes_on_hse06": ["Here a carrier lies mainly on the film's atoms beyond the defect's first neighbours at charge −2, in a trap that the film has anyway or that the defect made."]}, {"charges": "−2/−3", "above_valence_edge_in_hse06_ev": 3.94, "below_conduction_edge_in_hse06_ev": 0.53, "above_valence_edge_in_r2scan_ev": 3.38, "notes_on_hse06": ["Here a carrier lies mainly on the film's atoms beyond the defect's first neighbours at charge −2 and −3, in a trap that the film has anyway or that the defect made."]}], "vertical_levels": [{"from_charge": "0", "to_charge": "−1", "above_valence_edge_in_hse06_ev": 2.14, "below_conduction_edge_in_hse06_ev": 2.34}], "states_in_hse06": [{"charge": "0", "unpaired_electrons": 1, "carriers": "on or beside the defect", "lowest_of_the_charges_tried_at_fermi_levels": "below 1.01 eV", "formation_energy_in_r2scan_ev": 2.74, "bonds_of_the_added_Ga": "N at 1.86, N at 1.88, N at 1.91, N at 2.17 Å", "atoms_with_most_spin": [{"atom": "N53", "spin": 0.81, "from_the_added_atom_angstrom": 1.9, "bonds": "Si at 1.71, Ga at 1.86 Å"}], "other_minima": [{"uncorrected_energy_over_this_in_hse06_ev": 0.3, "unpaired_electrons": 1, "carriers": "some trapped elsewhere in the film"}], "unpaired_electrons_tried_in_either_method": [1], "starts": {"HSE06": 3, "r²SCAN": 10}, "largest_force_ev_per_angstrom": 0.039, "relaxed_positions_of_atoms_that_moved_over_0.15_angstrom": {"N10": [9.71, 4.71, 9.77], "N13": [8.82, 4.35, 1.39], "N22": [0.36, 3.49, 2.55], "N31": [7.88, 2.68, 3.27], "N33": [9.48, 1.87, 0.49], "N53": [9.83, 0.18, 2.66], "Si67": [0.68, 10.51, 2.46], "Si87": [10.1, 3.57, 0.48]}}, {"charge": "−1", "unpaired_electrons": 0, "lowest_of_the_charges_tried_at_fermi_levels": "above 1.01 eV and below 3.66 eV", "formation_energy_in_r2scan_ev": 3.2, "correction_included_in_hse06_ev": 0.1, "bonds_of_the_added_Ga": "N at 1.87, N at 1.91, N at 1.94, N at 2.28 Å", "unpaired_electrons_tried_in_either_method": [0], "starts": {"HSE06": 1, "r²SCAN": 10}, "largest_force_ev_per_angstrom": 0.01, "relaxed_positions_of_atoms_that_moved_over_0.15_angstrom": {"N10": [9.76, 4.78, 9.87], "N13": [8.77, 4.35, 1.43], "N21": [0.67, 9.02, 1.63], "N22": [0.44, 3.64, 2.41], "N31": [7.88, 2.56, 3.32], "N32": [10.28, 2.61, 4.76], "N33": [9.47, 1.93, 0.46], "N53": [9.83, -0.13, 2.58], "N58": [9.83, 7.04, 1.04], "N59": [8.33, 4.59, 7.49], "Si67": [0.7, 10.51, 2.45], "Si82": [0.11, 4.24, 4.11], "Si87": [10.13, 3.6, 0.61], "Si88": [8.13, 4.29, 2.98], "Si96": [9.47, 8.72, 1.62], "Si102": [8.85, 5.77, 0.48], "Si111": [9.8, 5.18, 8.23], "Ga112": [9.36, 1.38, 3.58]}}, {"charge": "−2", "unpaired_electrons": 1, "carriers": "some trapped elsewhere in the film", "lowest_of_the_charges_tried_at_fermi_levels": "above 3.66 eV and below 3.94 eV", "formation_energy_in_r2scan_ev": 6.17, "correction_included_in_hse06_ev": 0.59, "bonds_of_the_added_Ga": "N at 1.87, N at 1.91, N at 1.94, N at 2.28 Å", "atoms_with_most_spin": [{"atom": "Si94", "spin": 0.54, "from_the_added_atom_angstrom": 4.4, "bonds": "N at 1.76, N at 1.76, N at 1.77, N at 2.21 Å"}], "other_minima": [{"uncorrected_energy_over_this_in_hse06_ev": 1.2, "unpaired_electrons": 1, "carriers": "on or beside the defect"}], "unpaired_electrons_tried_in_either_method": [1], "starts": {"HSE06": 2, "r²SCAN": 15}, "largest_force_ev_per_angstrom": 0.024, "relaxed_positions_of_atoms_that_moved_over_0.15_angstrom": {"N10": [9.76, 4.79, 9.86], "N13": [8.78, 4.37, 1.43], "N14": [6.02, 8.82, 1.41], "N17": [8.97, 1.62, 7.23], "N21": [0.67, 9.03, 1.61], "N22": [0.45, 3.65, 2.4], "N31": [7.87, 2.54, 3.26], "N32": [10.3, 2.59, 4.72], "N33": [9.45, 1.93, 0.47], "N49": [7.52, 0.27, 9.16], "N53": [9.84, -0.14, 2.57], "N58": [9.82, 7.06, 1.02], "N59": [8.34, 4.59, 7.49], "Si67": [0.71, 10.51, 2.44], "Si75": [6.72, 1.45, 2.63], "Si82": [0.12, 4.24, 4.09], "Si87": [10.12, 3.6, 0.6], "Si88": [8.12, 4.28, 2.96], "Si94": [6.85, 9.91, 0.3], "Si96": [9.44, 8.75, 1.59], "Si102": [8.85, 5.78, 0.47], "Si111": [9.8, 5.19, 8.22], "Ga112": [9.34, 1.36, 3.57]}}, {"charge": "−3", "unpaired_electrons": 0, "carriers": "some trapped elsewhere in the film", "lowest_of_the_charges_tried_at_fermi_levels": "above 3.94 eV", "formation_energy_in_r2scan_ev": 9.55, "correction_included_in_hse06_ev": 1.42, "bonds_of_the_added_Ga": "N at 1.87, N at 1.91, N at 1.95, N at 2.27 Å", "trapped_pairs": [{"what": "a pair of electrons", "mainly_on": [{"atom": "Si94", "share": 0.38, "from_the_added_atom_angstrom": 4.6, "bonds": "N at 1.76, N at 1.81, N at 1.85 Å"}]}], "other_minima": [{"uncorrected_energy_over_this_in_hse06_ev": 0.47, "unpaired_electrons": 2}], "unpaired_electrons_tried_in_either_method": [0, 2], "starts": {"HSE06": 2, "r²SCAN": 20}, "largest_force_ev_per_angstrom": 0.019, "relaxed_positions_of_atoms_that_moved_over_0.15_angstrom": {"N10": [9.76, 4.79, 9.86], "N13": [8.78, 4.38, 1.42], "N14": [6.01, 8.82, 1.61], "N17": [8.98, 1.64, 7.21], "N21": [0.66, 9.03, 1.6], "N22": [0.45, 3.66, 2.38], "N31": [7.87, 2.54, 3.23], "N32": [10.3, 2.59, 4.71], "N33": [9.43, 1.92, 0.46], "N42": [4.81, 9.51, 8.22], "N44": [5.81, 7.68, 4.21], "N49": [7.53, 0.3, 9.08], "N53": [9.84, -0.14, 2.57], "N54": [6.95, 0.8, 1.03], "N58": [9.81, 7.06, 1.03], "N59": [8.32, 4.58, 7.51], "Si66": [4.81, 8.2, 0.56], "Si67": [0.71, 10.51, 2.44], "Si69": [1.95, 2.93, 2.24], "Si75": [6.73, 1.42, 2.59], "Si82": [0.12, 4.23, 4.07], "Si84": [6.74, 8.8, 3.1], "Si87": [10.1, 3.59, 0.58], "Si88": [8.12, 4.28, 2.95], "Si94": [6.73, 9.74, 0.29], "Si96": [9.43, 8.76, 1.58], "Si97": [3.05, 5.79, 1.87], "Si102": [8.85, 5.78, 0.47], "Si111": [9.79, 5.18, 8.22], "Ga112": [9.32, 1.34, 3.58]}}]}